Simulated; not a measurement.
{"step": "Pt(CH3)2(cod)* + O* → Pt(cyclo[CH2CH2CHCHCH2CHCHCH])(CH3)2* + OH*", "abbreviations": {"cod": "1,5-cyclooctadiene, C8H12"}, "face": "Pt(111)", "about": "Part of a network of reactions for the thermal atomic layer deposition of Pt on itself. The slab was cut from the crystal at rev-vdW-DF2's lattice (a = 3.954 Å), and is 6.8 Å thick, with its lowest 50% of atoms held. In rev-vdW-DF2's tests of this slab with Cl, CO and an adatom, a finer k-mesh than the energies' moved an energy of adsorption by up to 0.02 eV (1.5%), a wider cell (where the site was the same) by 0.03 eV (1.7%), and more held layers by 0.04 eV (2.7%), where the percentages are of those energies' mean size.", "method": "Plane-wave PAW DFT in our DFT code. rev-vdW-DF2 made the structures and vibrations, from starts that learned potentials proposed, and r²SCAN+rVV10, optB88-vdW and RPBE are single points on those structures. optB88-vdW is close kin to rev-vdW-DF2, so their agreement shows little, and RPBE has no dispersion, so it binds large fragments too weakly. A star marks what is adsorbed. Each fragment is alone in its cell on a clean face, where a film that grows is crowded and rough. Energies are electronic, with no zero-point energy unless they say so. The slab is Pt100, with its lowest 50 atoms held, in a cell of 1.69 nm² by 25 Å, with a dipole correction. Its k-mesh is 2×2 shifted for structures and 2×2 shifted for energies, which are extrapolated from a Gaussian smearing of 0.2 eV. Each energy had a search for lower electronic states. rev-vdW-DF2's also tested for a magnet, and the other methods have spin only where it found one. Wavenumbers are with the slab held still, so by the reduced mass the stretch of a bond to one of its atoms is too low, by up to about half where that atom is much the lighter. Reactants and products are each at their lowest found, and apart, from runs that aren't among those timed here. For a metal complex that any cycle doses, a whole silane, H2, O2, O3 and N2O, that is only among the forms in which it lands from the gas. Atoms count as bonded within 1.22 times the sum of their covalent radii plus 0.1 Å, and hollows of different stacking aren't told apart.", "search": "The learned potential PET-MAD began 18 scans and 40 guesses with the bonds half made, and refined the lowest, which it also tried at 24 other places. Another learned potential climbed from 32 copies of the lowest tops. DFT tried 2 of the lowest paths, and a lower one may exist. Moves between sites and conformers are taken to be faster than the step. One calculator jumped between all these structures, which is the likely cause of any warning on its trajectory's energy.", "known_errors": ["Against 15 barriers of small molecules on Ru, Rh, Ir and NiAl, derived from measurements (three are those of functionals that match molecular beams, one of them RPBE), the mean absolute error was 0.41 eV (46% of the mean size) in rev-vdW-DF2, 0.50 (55%) in r²SCAN+rVV10, 0.35 (39%) in optB88-vdW and 0.16 (18%) in RPBE. On average rev-vdW-DF2 put the 7 from the gas 0.56 eV (77%) too low, the 5 splittings on the surface 0.29 eV (31%) too low and the 3 recombinations 0.28 eV (22%) too high. In rev-vdW-DF2, 29 differences between them of over 0.2 eV (0.87 on average) were 58% off, and 86% had the right sign. So rev-vdW-DF2 missed our pass mark (0.2 eV and 25%, with differences under 50% off and 85% right in sign). RPBE met it. Trends between faces are barely tested. No measured case had a halogen, a precursor or a large ligand, or was on Mo or a silicide.", "In all 26 whole reactions that were checked against tabulated enthalpies (of metal halides, carbonyls and RuO₄), all four methods put the way from the gaseous precursor to the film too far uphill, by a mean 1.6 to 1.9 eV a molecule (47% to 57% of the mean size). Their spread doesn't show this error, and how it's shared among the steps is unknown.", "A random 162 steps were searched again on PET-MAD alone, about three times as hard and from another seed. In rev-vdW-DF2 its top was over 0.1 eV lower (about 14% of a typical barrier) in 24, and that much higher in 11. Only 10 of the lower ones were converged saddles that lead to the products, and those were at most 0.5 eV lower.", "As a test of the program alone, VASP made r²SCAN+rVV10 single points on the same structures for 1099 steps of smaller fragments without spin. Its barriers differed from our DFT code's by a mean 0.004 eV (0.6% of their mean size), and by at most 0.03."], "outcome": "The top is a saddle that was converged on DFT's forces, with a negative curvature along its mode. DFT relaxations from its two sides gave the structures before and after it. Those could stop at 0.05 eV/Å, so either may be a shelf and no true minimum.", "top_above_the_reactants_eV": {"rev-vdW-DF2": 1.05, "r²SCAN+rVV10": 1.12, "optB88-vdW": 1.04, "RPBE": 1.05, "range": "0.08 eV, 8% of their mean size (0.08 eV without RPBE)"}, "reaction_energy_eV": {"rev-vdW-DF2": -0.44, "r²SCAN+rVV10": -0.5, "optB88-vdW": -0.37, "RPBE": -0.39, "range": "0.13 eV, 31% of their mean size (0.13 eV without RPBE)", "signs": "agree"}, "rates": {"about": "By transition-state theory, at kT/h over the highest in free energy of the top and the two sides, with no tunnelling, diffusion or count of equivalent paths. Where two fragments meet, a constant is per site, and is to be multiplied by both coverages. The adsorbate's atoms vibrate harmonically on a rigid slab, with imaginary modes and those under 50 cm⁻¹ raised to that, which understates the entropy of what is loosely bound.", "°C": [200, 300, 400], "forward": {"rev-vdW-DF2_zero_point_change_to_the_top_eV": -0.17, "rev-vdW-DF2_prefactor_over_the_top_at_300_°C_per_s": "2.0e+13", "log10_rate_constant_per_s": {"rev-vdW-DF2": [3.9, 5.6, 6.8], "r²SCAN+rVV10": [3.1, 5.0, 6.3], "optB88-vdW": [4.0, 5.7, 6.9], "RPBE": [3.8, 5.5, 6.8], "range": [0.9, 0.7, 0.6], "range_without_RPBE": [0.9, 0.7, 0.6]}}, "backward": {"rev-vdW-DF2_zero_point_change_to_the_top_eV": -0.15, "rev-vdW-DF2_prefactor_over_the_top_at_300_°C_per_s": "6.2e+12", "log10_rate_constant_per_s": {"rev-vdW-DF2": [-1.6, 1.0, 2.8], "r²SCAN+rVV10": [-3.0, -0.2, 1.8], "optB88-vdW": [-0.7, 1.7, 3.4], "RPBE": [-1.0, 1.4, 3.2], "range": [2.3, 1.9, 1.6], "range_without_RPBE": [2.3, 1.9, 1.6]}}}, "in_rev-vdW-DF2": {"apart": {"Pt(CH3)2(cod)*": "Pt to 3 Pt; C to 1 Pt (×2)", "O*": "O to 3 Pt", "Pt(cyclo[CH2CH2CHCHCH2CHCHCH])(CH3)2*": "Pt to 3 Pt; C to 1 Pt (×4)", "OH*": "O to 2 Pt"}, "along_the_path": {"before": {"eV_against_the_top_on_the_structures_mesh": -0.47, "parting_C27–H29_Å": 1.1, "forming_H29–O30_Å": 1.81, "bonded": "Pt to 3 Pt; C to 1 Pt (×2); H to 1 Pt; O to 3 Pt"}, "top": {"eV_against_the_top_on_the_structures_mesh": 0.0, "parting_C27–H29_Å": 1.37, "forming_H29–O30_Å": 1.22, "bonded": "Pt to 3 Pt; C to 1 Pt; H to 1 Pt; O to 3 Pt"}, "after": {"eV_against_the_top_on_the_structures_mesh": -0.19, "parting_C27–H29_Å": 1.9, "forming_H29–O30_Å": 1.0, "bonded": "Pt to 3 Pt; C to 1 Pt; H to 1 Pt; O to 3 Pt"}}, "at_the_top": {"bonds_to_the_slab_Å": {"Pt1–Pt(s)": [2.62, 2.74, 2.74], "C12–Pt(s)": [2.2], "H19–Pt(s)": [1.91], "O30–Pt(s)": [2.1, 2.12, 2.12]}, "own_bonds_Å": {"Pt1–C2": 2.08, "Pt1–C6": 2.11, "C10–C12": 1.43, "C12–C14": 1.53, "C14–C17": 1.53, "C17–H19": 1.15, "Pt1–C20": 2.37, "C17–C20": 1.48, "Pt1–C22": 2.24, "C20–C22": 1.4, "C22–C24": 1.52, "C10–C27": 1.41, "C24–C27": 1.53, "C27–H29": 1.37, "H29–O30": 1.22}, "bader_charge_e": -0.01, "bader_charges_e": {"Pt1": 0.31, "C2": -0.07, "C6": -0.09, "C10": -0.02, "C12": -0.05, "C14": 0.05, "C17": 0.02, "C20": -0.05, "C22": -0.04, "C24": 0.05, "C27": -0.13, "O30": -0.85}, "work_function_eV": {"clean": 5.94, "with_it": 4.54}, "d_band_centre_of_the_bonded_atoms_when_clean_eV": -2.17, "largest_move_of_a_slab_atom_Å": 0.27, "wavenumbers_cm-1": "1128i 56 66 79 104 115 117 125 132 186 192 205 213 222 233 237 240 269 301 326 334 339 361 407 484 516 520 554 584 654 682 699 758 771 776 805 811 819 820 843 855 889 929 956 961 988 1035 1047 1088 1143 1149 1176 1199 1205 1220 1247 1253 1263 1270 1310 1334 1347 1364 1380 1384 1394 1397 1401 1411 1412 1422 1489 1508 2355 2884 2895 2915 2927 2935 2936 2946 2975 2989 3009 3025 3028 3038 3041 3044 3049", "structure_Å": "Pt1 0.00 0.00 2.22; C2 -1.46 -1.09 3.22; H3 -2.44 -0.77 2.85; H4 -1.39 -0.94 4.31; H5 -1.27 -2.14 2.95; C6 -0.96 1.62 3.17; H7 -1.06 1.43 4.25; H8 -1.95 1.74 2.72; H9 -0.35 2.51 2.98; C10 3.98 1.87 2.80; H11 4.54 2.74 2.46; C12 4.58 0.62 2.45; H13 5.68 0.75 2.41; C14 4.26 -0.67 3.19; H15 4.37 -0.45 4.27; H16 5.08 -1.37 2.95; C17 2.98 -1.48 2.99; H18 3.18 -2.50 3.36; H19 2.89 -1.70 1.87; C20 1.64 -1.11 3.51; H21 1.02 -1.99 3.71; C22 1.20 0.07 4.11; H23 0.40 -0.08 4.84; C24 1.99 1.32 4.45; H25 2.67 1.03 5.27; H26 1.27 2.01 4.91; C27 2.77 2.17 3.45; H28 2.73 3.23 3.73; H29 2.03 2.34 2.30; O30 1.59 2.48 1.18; Pt(s) 0.16 -1.70 0.07; Pt(s) -1.26 0.76 0.05; Pt(s) 1.59 0.66 0.08; Pt(s) 4.40 0.73 0.26; Pt(s) 3.00 -1.71 -0.04; Pt(s) 0.03 3.32 0.00; Pt(s) 3.10 3.30 -0.04"}}, "notes": ["Whatever has over nine atoms other than H is in a wider cell than the rest. Each energy is taken against its own cell's clean slab."], "doubts": ["Some of these results are doubtful; see the notes after them."], "notes_on_the_results": {"doubts": ["Pt(cyclo[CH2CH2CHCHCH2CHCHCH])(CH3)2* has a ring that lies on the slab, and holds its Pt by only one carbon, so it's well on the way to splitting."]}, "run_times": ["a search for a fragment's poses with the learned potential PET-MAD (129 atoms): 2,549 s on 16 vCPUs (AMD EPYC).", "a search for a step's saddles with the learned potential PET-MAD (130 atoms): 2,828 s on 16 vCPUs (AMD EPYC).", "rev-vdW-DF2 search for a saddle and its ends in our DFT code, with the learned potential PET-MAD choosing the steps (130 atoms): 1,980 s on 16 vCPUs (AMD EPYC).", "rev-vdW-DF2 relaxation of a slab in our DFT code (100 atoms): 124 s on 16 vCPUs (Intel Xeon).", "rev-vdW-DF2 single point on a slab in our DFT code, with a search for lower electronic states, 3 runs (100 to 130 atoms): 39 to 1,180 s each on 16 vCPUs (AMD EPYC).", "r²SCAN+rVV10 single point on a slab in our DFT code, with a search for lower electronic states, 2 runs (100 to 130 atoms): 256 to 258 s each on 16 vCPUs (AMD EPYC).", "optB88-vdW single point on a slab in our DFT code, with a search for lower electronic states, 2 runs (100 to 130 atoms): 83 to 109 s each on 16 vCPUs (AMD EPYC).", "RPBE single point on a slab in our DFT code, with a search for lower electronic states, 2 runs (100 to 130 atoms): 82 to 174 s each on 16 vCPUs (AMD EPYC, Intel Xeon).", "searches for saddles and their ends with a learned potential, and not DFT (130 atoms): 17 s on one shared H100.", "rev-vdW-DF2 force constants of an adsorbate by finite differences in our DFT code, 5 runs (130 atoms): 1,401 to 3,710 s each on 16 vCPUs (AMD EPYC, Intel Xeon)."]}